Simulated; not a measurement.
{"formula": "SrPdAu4In", "space_group": "I-4m2", "property": "orbital make-up of the electronic states", "method": {"name": "r²SCAN, with Löwdin's projections of the states", "program": "our DFT code", "known_error": "In our tests on 61 crystals, our DFT code and VASP agreed within 0.05 eV on a centre and 1 point on a share nine times in ten, but another choice of orbitals often changes a share by 10 to 60% of itself, and typically moves a centre by 0.1 eV, or by 0.3 for an early metal's d and 0.7 for a metal's p."}, "notes": ["Our DFT code projects the states on free atoms' orbitals, made orthogonal by Löwdin's method, and our own script averages over energy, so counts and shares are approximate.", "A shell's centre is the mean energy of the middle 80% of its filled states, over all its element's atoms, and its marks are the means around their 10% and 90% points. Its count includes its share of the bonds, so a formally empty shell has one too.", "Energies are from the Fermi level, and states are counted down to −12 eV, or −17 for In 5s and In 5p. A shell may have gaps between its marks, so its centre is a mean and needn't be a level. Weight in a distant band can pull a mark far out, and the centre too.", "Densities of states are of both spins, and are converged to about 5%, except beside narrow peaks and in dips. Those at the Fermi level are averaged over about 0.1 eV, so beside a steep edge they take in its tail.", "The rest of the states lies in shells that aren't named, such as most elements' outer s, or in no orbital, as between the atoms. Most metals' empty p shells aren't projected on, so their neighbours' counts and shares take in part of that weight.", "The empty d shell of Sr is projected on for the shares, and not for the counts.", "The d shell of Sr is wide enough to take in part of the neighbours' states, so its weight at the Fermi level can be too high.", "These states are calculated without spin–orbit coupling, which would split Au 5d and In 5p."], "values": {"filled_shells": {"Pd 4d": {"electrons_per_atom": 9.4, "centre_eV": -2.57, "lower_mark_eV": -4.8, "upper_mark_eV": -1.4}, "Au 5d": {"electrons_per_atom": 9.8, "centre_eV": -4.56, "lower_mark_eV": -5.8, "upper_mark_eV": -2.8}, "In 5s": {"electrons_per_atom": 1.3, "centre_eV": -6.05, "lower_mark_eV": -8.5, "upper_mark_eV": -1.2}, "In 5p": {"electrons_per_atom": 2.4, "centre_eV": -3.79, "lower_mark_eV": -6.5, "upper_mark_eV": -0.5}}, "states_at_the_fermi_level_per_eV_per_atom": 0.44, "mean_states_per_eV_per_atom_in_ranges_from_the_fermi_level": {"−1.5 to 0 eV": 0.33, "−0.3 to 0 eV": 0.44, "0 to 0.3 eV": 0.37, "0 to 1.5 eV": 0.36}, "shares_at_the_fermi_level_percent": {"Pd 4d": 19, "Sr 4d": 16, "In 5p": 16, "Au 5d": 12, "In 5s": 3, "the rest": 34}, "states_at_the_fermi_level_per_eV_per_atom_of_its_element": {"Sr 4d": 0.5, "Pd 4d": 0.6, "Au 5d": 0.091, "In 5s": 0.08, "In 5p": 0.5}}, "structure": {"cell": {"a": 7.255, "c": 5.381}, "sites": [["Sr", "2a", 0, 0, 0], ["Pd", "2c", 0, 0.5, 0.25], ["Au", "8g", 0.305, 0.305, 0], ["In", "2d", 0, 0.5, 0.75]], "relaxed_in": "r²SCAN", "starting_structure": "a calculated one, made by putting other elements into a structure from the Materials Project or the Crystallography Open Database and relaxing it with the learned potential PET-OMat"}, "ground_state": {"method": "r²SCAN", "program": "our DFT code", "energy_above_hull_meV_per_atom": 0, "magnetic_order": "none"}, "notes_on_the_results": {"notes": ["Within 1.5 eV of the Fermi level the density of states, per eV and atom and averaged over about 0.1 eV, is highest (0.63) at the lower end of that range. Within 1.5 eV of the Fermi level it is lowest (0.16) at −0.45 eV."]}, "run_times": {"this_property": ["Our DFT code, r²SCAN single point with density of states, 2 runs (7 atoms, 8×8×8 k-mesh, 15×15×15 k-mesh for the density of states): 29 to 31 s each on 16 vCPUs (AMD EPYC).", "Of these, the runs added for the analysis of the shells (methods run: r²SCAN) used 8.3 vCPU-minutes.", "Of these, the runs added for the analysis of the Fermi level (methods run: r²SCAN) used 7.7 vCPU-minutes.", "A calculation may also rest on runs that weren't added for it."]}}